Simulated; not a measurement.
{"material": "amorphous SiO₂/largely crystalline HfO₂ with an oxide layer of 50% Ra and 50% Yb", "family": "dipole layers between amorphous silica and largely crystalline hafnia", "design": {"dopant": "Yb", "codopant": "Ra", "share": 50}, "added_cations_1e14_per_cm2": {"Ra": 3.63, "Yb": 3.63}, "method": "Learned potentials made this structure. NEP89 quenched the two films, and PET-MAD relaxed them, and then, with every mass set to 25 u, melted the middle of the stack at 5000 K, held it at 3200 K for 4.5 ps, cooled it to 1400 K in 9 ps and then to 100 K, and relaxed it. r²SCAN in VASP at 420 eV (PAW, Γ point, dipole correction) then relaxed it for up to 12 steps, towards 0.12 eV/Å. Atoms tagged 0 stayed where the potentials put them, and those tagged 2 moved as one body. A threshold shift is the vacuum step of a blank, which is the same stack with a layer of HfO₂, less this stack's. The learned potential is poor for open 4f shells, so it melted Lu in place of Yb, and only the DFT relaxation tells the two apart. There Yb is trivalent, with its 4f electrons held in the core, so their levels are left out of the gap. Our DFT code has no PAW file of Eu, Gd or Yb with 4f in the core, so VASP calculated these cells. The undoped ones are our DFT code's.", "check_against_measurements": "This method missed its check: for six elements, differences between mean shifts were 0.32 V off, where 0.25 was allowed and predicting no change gives 0.44. That supports a large change's direction, and not its size. The other quantities are unchecked. No measured shift was compared for Ra. No measured shift was compared for Yb.", "limits": "There is no silicon channel, gate metal or fixed charge, and the layer was put at the interface by hand. The potentials have no explicit long-range electrostatics. PET-MAD's energies favour large dipoles more than r²SCAN's do, so it probably exaggerates differences between layers. The slab's free faces can set its gap. The melt's height is fixed by an assumed volume for each oxide, which the added thickness mostly repeats.", "note": "This is one small glass. Its step scatters from glass to glass by 0.6 to 1.2 V, depending on the layer, so only the mean of many is a prediction. A state's shares are of its weight inside VASP's PAW spheres, and another division would give other shares.", "zero_of_the_shifts": "The blank only adds HfO₂ to HfO₂, which should shift nothing, yet its vacuum step lies 0.26 ± 0.05 V from that of the stack with no layer, for an unknown cause. So the zero of these shifts is unsure by about that much, and those from the blank were mostly more negative than the measured ones.", "threshold_shift_of_all_cells_V": {"mean": -0.791, "standard_error": 0.085, "cells": 128, "mean_from_the_stack_with_no_layer": -0.526}, "r2SCAN": {"vacuum_step_hafnia_less_silica_eV": -1.665, "slab_gap_eV": 4.152, "highest_filled_state_shares": {"O": 0.98, "Si": 0.01, "Hf": 0.0, "Yb": 0.02, "Ra": 0.0}, "lowest_empty_state_shares": {"O": 0.14, "Si": 0.0, "Hf": 0.86, "Yb": 0.0, "Ra": 0.0}, "threshold_shift_V": 0.12, "largest_force_left_eV_per_angstrom": 0.108, "dopants": {"Ra": {"effective_coordination_number": 6.68, "oxygen_bond_angstrom": 2.85, "share_of_its_oxygens_on_Si": 0.44, "share_of_its_oxygens_on_Hf": 0.74}, "Yb": {"effective_coordination_number": 5.1, "oxygen_bond_angstrom": 2.181, "share_of_its_oxygens_on_Si": 0.52, "share_of_its_oxygens_on_Hf": 0.62}}, "Si_O_Si_bridges": 41, "oxygens_on_one_Si": 14, "O_O_bonds": 0}, "structure_from_the_learned_potentials": {"cell_angstrom": [10.5, 10.5, 30.0], "elements": "O Si Si Si O O O Si O O O O O O O Si O O Si Si O O Si O O Si O O Si O Si O Si O Si O O O Si O O O O O Si Si O O O Si O O O O Si O O Si O O O O O Si O Si O Si Si Si O O O O O Hf O Hf O O Hf Hf Hf Hf Hf O O O Hf O O O O Hf O Hf O O O O O O O O O O O O O Hf O Hf Hf O Hf Hf O O O O Hf Hf O O O Hf O O Hf O Hf Hf Hf O O O Hf O O O O Hf O O Yb O O Yb O O Ra O O Yb O Ra O Ra Ra Yb O O", "tags": "111010100110101011000100100011101000011111101111011010101000010100111010111121111111212121222221221212221222122122211111211122211122221122122121111111111111111111", "positions_angstrom": [[9.552, 7.118, 11.054], [6.392, 9.247, 10.661], [4.376, 8.772, 15.361], [6.634, 8.382, 7.682], [6.192, 1.684, 13.14], [3.826, 2.789, 8.996], [9.631, 10.182, 11.343], [9.465, 2.589, 8.449], [0.504, 2.255, 7.986], [0.29, 5.03, 16.318], [1.203, 5.924, 10.18], [0.215, 10.23, 7.943], [5.083, 8.434, 11.17], [9.564, 5.928, 6.262], [6.111, 0.35, 10.866], [0.152, 10.073, 6.308], [9.93, 4.297, 11.562], [7.323, 3.446, 11.034], [8.408, 1.641, 6.013], [4.251, 2.934, 7.457], [5.741, 6.997, 7.683], [4.268, 10.369, 12.696], [5.97, 5.375, 7.604], [7.142, 5.053, 6.541], [6.937, 5.867, 11.651], [5.689, 0.572, 6.275], [8.088, 7.968, 7.138], [10.138, 7.206, 8.572], [8.856, 3.056, 11.33], [0.928, 5.822, 12.829], [6.373, 4.746, 10.676], [8.391, 1.663, 7.647], [3.674, 3.327, 10.563], [6.766, 9.087, 9.124], [2.854, 0.858, 6.32], [1.548, 0.157, 5.648], [4.211, 0.313, 5.605], [1.279, 0.728, 10.182], [0.243, 7.25, 10.038], [7.859, 1.801, 15.258], [4.771, 4.454, 10.92], [7.503, 8.754, 11.712], [2.193, 3.798, 11.191], [4.683, 4.481, 7.158], [0.754, 10.036, 11.174], [4.379, 8.699, 12.604], [8.942, 6.129, 14.901], [9.38, 2.269, 10.03], [3.076, 2.492, 6.395], [7.725, 1.478, 13.711], [1.091, 8.598, 10.45], [6.43, 4.784, 9.04], [1.321, 10.039, 12.684], [9.149, 4.119, 8.053], [10.026, 6.438, 16.051], [2.651, 0.53, 7.93], [3.329, 8.246, 18.74], [9.586, 7.378, 7.039], [9.504, 0.503, 5.614], [8.792, 3.213, 5.614], [6.974, 1.133, 5.424], [4.073, 2.065, 11.54], [6.045, 9.573, 6.769], [5.214, 1.022, 12.021], [5.433, 1.809, 7.311], [8.686, 4.574, 6.559], [8.818, 2.282, 12.766], [8.766, 9.409, 12.467], [1.015, 4.956, 11.466], [1.196, 0.878, 8.564], [8.135, 10.41, 13.589], [10.424, 8.464, 6.142], [8.112, 10.332, 20.846], [3.559, 0.3, 18.682], [1.515, 2.46, 20.906], [1.721, 4.586, 17.655], [10.142, 1.232, 22.761], [2.926, 6.518, 19.888], [4.932, 2.48, 20.959], [9.461, 5.033, 19.56], [5.199, 0.52, 17.611], [10.051, 10.036, 20.647], [10.14, 6.945, 19.443], [6.762, 8.838, 20.282], [6.642, 5.011, 24.149], [1.31, 7.468, 20.811], [4.893, 8.963, 24.514], [1.192, 10.297, 17.361], [4.893, 7.595, 23.044], [1.686, 4.848, 19.877], [3.138, 3.761, 22.564], [6.642, 6.479, 22.755], [10.145, 3.76, 22.567], [10.141, 5.01, 24.152], [3.14, 1.231, 22.758], [4.535, 3.507, 17.136], [4.889, 3.714, 24.514], [1.394, 8.96, 24.515], [3.68, 5.449, 18.116], [10.141, 6.479, 22.759], [4.26, 5.219, 20.607], [1.394, 3.713, 24.526], [1.391, 0.902, 24.576], [8.392, 0.906, 24.575], [3.681, 7.446, 16.054], [8.388, 6.158, 24.573], [6.649, 3.758, 22.566], [4.893, 0.904, 24.568], [4.69, 7.811, 20.895], [4.892, 2.345, 23.043], [6.649, 9.008, 22.56], [1.588, 1.195, 18.769], [1.391, 7.594, 23.041], [1.391, 6.156, 24.573], [8.392, 7.597, 23.041], [2.04, 8.497, 17.061], [9.288, 6.898, 17.446], [8.411, 7.532, 20.863], [5.918, 2.351, 18.342], [9.911, 8.903, 19.066], [10.142, 10.257, 24.147], [3.296, 3.519, 20.503], [4.624, 1.747, 16.141], [2.804, 3.819, 16.143], [3.144, 6.48, 22.759], [6.644, 10.26, 24.145], [10.144, 9.009, 22.56], [6.516, 7.503, 18.815], [10.233, 3.296, 20.251], [6.865, 10.331, 18.582], [1.391, 2.347, 23.05], [8.394, 2.349, 23.048], [3.141, 10.256, 24.145], [8.397, 3.714, 24.525], [10.125, 1.232, 19.556], [1.353, 6.766, 18.183], [3.141, 5.009, 24.15], [6.646, 1.231, 22.756], [3.053, 2.848, 18.566], [4.894, 6.156, 24.576], [8.395, 8.963, 24.517], [3.529, 9.526, 20.426], [3.141, 9.008, 22.558], [5.304, 10.308, 20.62], [8.742, 6.242, 12.671], [5.95, 4.879, 16.781], [1.646, 10.345, 20.366], [1.178, 7.884, 13.459], [3.006, 9.66, 15.428], [0.509, 3.028, 18.247], [8.582, 9.548, 16.68], [0.661, 7.66, 15.68], [9.499, 8.29, 13.363], [6.722, 1.434, 20.257], [3.089, 7.838, 12.778], [2.455, 1.58, 14.297], [5.232, 8.47, 14.017], [6.86, 5.161, 20.334], [8.367, 3.711, 16.75], [5.208, 6.76, 17.393], [5.473, 9.266, 16.473], [8.383, 2.72, 20.87]]}, "structure_after_r2SCAN": {"cell_angstrom": [10.5, 10.5, 30.0], "elements": "O Si Si Si O O O Si O O O O O O O Si O O Si Si O O Si O O Si O O Si O Si O Si O Si O O O Si O O O O O Si Si O O O Si O O O O Si O O Si O O O O O Si O Si O Si Si Si O O O O O Hf O Hf O O Hf Hf Hf Hf Hf O O O Hf O O O O Hf O Hf O O O O O O O O O O O O O Hf O Hf Hf O Hf Hf O O O O Hf Hf O O O Hf O O Hf O Hf Hf Hf O O O Hf O O O O Hf O O Yb O O Yb O O Ra O O Yb O Ra O Ra Ra Yb O O", "tags": "111010100110101011000100100011101000011111101111011010101000010100111010111121111111212121222221221212221222122122211111211122211122221122122121111111111111111111", "positions_angstrom": [[9.592, 7.102, 11.057], [6.398, 9.179, 10.648], [4.209, 8.353, 15.108], [6.634, 8.382, 7.682], [6.145, 1.542, 13.176], [3.826, 2.789, 8.996], [9.608, 10.053, 11.259], [9.465, 2.589, 8.449], [0.504, 2.255, 7.986], [0.366, 4.711, 16.081], [1.175, 5.84, 10.163], [0.215, 10.23, 7.943], [5.063, 8.342, 10.987], [9.564, 5.928, 6.262], [6.143, 0.279, 10.885], [0.152, 10.073, 6.308], [9.91, 4.218, 11.577], [7.291, 3.378, 10.998], [8.408, 1.641, 6.013], [4.251, 2.934, 7.457], [5.741, 6.997, 7.683], [4.248, 10.208, 12.606], [5.97, 5.375, 7.604], [7.142, 5.053, 6.541], [6.947, 5.803, 11.634], [5.689, 0.572, 6.275], [8.088, 7.968, 7.138], [10.138, 7.206, 8.572], [8.816, 2.987, 11.328], [0.912, 5.764, 12.817], [6.356, 4.693, 10.67], [8.391, 1.663, 7.647], [3.669, 3.269, 10.578], [6.766, 9.087, 9.124], [2.854, 0.858, 6.32], [1.548, 0.157, 5.648], [4.211, 0.313, 5.605], [1.269, 0.701, 10.177], [0.272, 7.203, 10.019], [7.886, 1.554, 15.255], [4.764, 4.396, 10.943], [7.48, 8.62, 11.694], [2.182, 3.725, 11.192], [4.683, 4.481, 7.158], [0.736, 9.954, 11.1], [4.272, 8.537, 12.374], [8.911, 5.853, 14.793], [9.372, 2.232, 10.02], [3.076, 2.492, 6.395], [7.695, 1.323, 13.699], [1.121, 8.565, 10.329], [6.43, 4.784, 9.04], [1.263, 9.933, 12.62], [9.149, 4.119, 8.053], [10.046, 6.1, 15.907], [2.651, 0.53, 7.93], [3.363, 7.821, 18.513], [9.586, 7.378, 7.039], [9.504, 0.503, 5.614], [8.792, 3.213, 5.614], [6.974, 1.133, 5.424], [4.077, 1.985, 11.529], [6.045, 9.573, 6.769], [5.196, 0.913, 12.014], [5.433, 1.809, 7.311], [8.686, 4.574, 6.559], [8.732, 2.2, 12.75], [8.776, 9.266, 12.404], [1.008, 4.888, 11.465], [1.196, 0.878, 8.564], [8.148, 10.283, 13.503], [10.424, 8.464, 6.142], [8.189, 9.861, 20.535], [3.63, -0.11, 18.445], [1.585, 2.004, 20.623], [1.781, 4.196, 17.407], [10.207, 0.742, 22.458], [2.997, 6.067, 19.657], [4.973, 1.998, 20.684], [9.527, 4.568, 19.326], [5.242, 0.107, 17.342], [10.132, 9.614, 20.376], [10.164, 6.501, 19.237], [6.822, 8.39, 19.982], [6.707, 4.522, 23.847], [1.38, 7.002, 20.577], [4.958, 8.474, 24.212], [1.234, 9.942, 17.133], [4.958, 7.106, 22.741], [1.768, 4.397, 19.635], [3.202, 3.271, 22.261], [6.706, 5.989, 22.452], [10.21, 3.271, 22.264], [10.206, 4.52, 23.85], [3.204, 0.742, 22.456], [4.59, 3.094, 16.883], [4.954, 3.224, 24.212], [1.459, 8.47, 24.213], [3.709, 5.057, 17.882], [10.206, 5.99, 22.457], [4.328, 4.749, 20.344], [1.459, 3.223, 24.224], [1.456, 0.413, 24.274], [8.456, 0.416, 24.272], [3.554, 7.021, 15.832], [8.453, 5.668, 24.271], [6.714, 3.269, 22.264], [4.958, 0.414, 24.266], [4.724, 7.342, 20.623], [4.957, 1.855, 22.74], [6.714, 8.518, 22.258], [1.669, 0.79, 18.535], [1.456, 7.105, 22.738], [1.455, 5.667, 24.271], [8.457, 7.107, 22.739], [2.016, 8.088, 16.926], [9.304, 6.453, 17.323], [8.476, 7.067, 20.569], [5.959, 1.946, 18.089], [10.068, 8.466, 18.819], [10.207, 9.767, 23.844], [3.362, 3.071, 20.228], [4.611, 1.323, 15.907], [2.874, 3.463, 15.901], [3.208, 5.991, 22.456], [6.709, 9.77, 23.843], [10.209, 8.519, 22.257], [6.52, 7.063, 18.553], [10.3, 2.842, 19.978], [6.885, 9.884, 18.31], [1.456, 1.858, 22.748], [8.459, 1.859, 22.745], [3.206, 9.766, 23.843], [8.462, 3.225, 24.222], [10.211, 0.798, 19.299], [1.397, 6.334, 17.987], [3.206, 4.519, 23.848], [6.71, 0.741, 22.453], [3.117, 2.438, 18.293], [4.958, 5.667, 24.274], [8.46, 8.473, 24.214], [3.595, 9.086, 20.169], [3.206, 8.518, 22.256], [5.375, 9.836, 20.381], [8.77, 6.141, 12.637], [5.952, 4.51, 16.563], [1.722, 9.908, 20.12], [1.215, 7.853, 13.461], [2.788, 9.165, 15.076], [0.586, 2.614, 17.985], [8.792, 9.302, 16.416], [0.575, 7.388, 15.598], [9.51, 8.189, 13.366], [6.771, 0.977, 19.967], [2.944, 7.72, 12.391], [2.47, 1.35, 14.138], [5.067, 8.112, 13.765], [6.894, 4.677, 20.02], [8.421, 3.53, 16.688], [5.194, 6.396, 17.116], [5.292, 8.846, 16.233], [8.454, 2.234, 20.596]]}, "run_times": ["melt and quench of 2 cells with the learned potential PET-MAD, 64 runs (162 atoms): 2,057 to 6,083 s each on 4 vCPUs (AMD EPYC, Intel Xeon).", "r²SCAN relaxation in VASP, 128 runs (162 atoms): 1,213 to 7,098 s each on 16 vCPUs (AMD EPYC, Intel Xeon).", "HSE06 single point in VASP, 4 runs (162 atoms): 1,849 to 2,240 s each on 16 vCPUs (AMD EPYC, Intel Xeon)."]}